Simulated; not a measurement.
{"series": "Knocking H, kicked with any ligands of its own, off bare Cu(111), along the normal, after a modification (added H)", "what_changes": "the coverage, and with it the site", "about": "These values are gathered from the members' own records, and the series may have further members that aren't given here. A pair of members is compared in the methods that have both. The methods disagree on it if two put it in opposite orders, each by more than any stated margin, and it's otherwise too close to tell if one is within that margin. Signs are counted likewise. A percentage is null where the mean size is within the margin. Agreement between methods doesn't show that they're right.", "quantities": [{"quantity": "the least kick that takes it off, in eV", "methods_and_checks": ["Molecular dynamics in r²SCAN in VASP, on few k-points, with each threshold found to within 3%. Where surfaces are compared, each has one site, chosen for its few bonds to the host, and beside a foreign atom if any is. It needn't be the easiest site. A group's atoms all get the same velocity, and the threshold for a recoil of just one of them could be quite different. A sample was searched again in other functionals. Three thresholds in r²SCAN were checked against electron-beam damage. A threshold's largest part is the energy to free an atom, which was checked by 24 elements' cohesive energies, without zero-point or spin–orbit terms. In r²SCAN those are a mean of 0.36 eV (6%) off, and the differences between elements 0.51 eV (25%), of which 94% have the right sign. The three thresholds meet the marks that were set beforehand, but those differences miss theirs, of 20%, so a comparison between elemental solids is rough."], "members": [{"member": "1 in the cell, or 1.5 per nm²: H from atom 60, with 3 bonds to Cu", "r²SCAN": 2.65}, {"member": "3 in the cell, or 4.6 per nm²: H from atom 61, with 3 bonds to Cu", "r²SCAN": 2.72}, {"member": "4 in the cell, or 6.1 per nm²: H from atom 60, with 3 bonds to Cu", "r²SCAN": 2.75}, {"member": "6 in the cell, or 9.1 per nm²: H from atom 60, with 3 bonds to Cu", "r²SCAN": 2.65}, {"member": "9 in the cell, or 13.7 per nm²: H from atom 64, with 3 bonds to Cu", "r²SCAN": 2.69}, {"member": "12 in the cell, or 18.2 per nm²: H from atom 60, with 3 bonds to Cu", "r²SCAN": 2.42}, {"member": "18 in the cell, or 27.3 per nm²: H from atom 73, with 3 bonds to Cu", "note": "Its own record lists doubts.", "r²SCAN": 2.66}]}, {"quantity": "the frozen removal energy, in eV", "methods_and_checks": ["In VASP, on few k-points. The energy to take the kicked atoms far away with every atom frozen, theirs and the slab's, as single points on the r²SCAN structure. The slab and the free atoms are each neutral, and each the lowest that a few starting spins led to. The other methods start from r²SCAN's electronic states, and only rVV10 has long-range dispersion. Nothing relaxes, so it's more than a desorption energy. It can't be measured."], "members": [{"member": "1 in the cell, or 1.5 per nm²: H from atom 60, with 3 bonds to Cu", "r²SCAN": 2.65, "r²SCAN+rVV10": 2.68, "PBEsol": 2.72, "RPBE": 2.31}, {"member": "3 in the cell, or 4.6 per nm²: H from atom 61, with 3 bonds to Cu", "r²SCAN": 2.7, "r²SCAN+rVV10": 2.74, "PBEsol": 2.78, "RPBE": 2.37}, {"member": "4 in the cell, or 6.1 per nm²: H from atom 60, with 3 bonds to Cu", "r²SCAN": 2.73, "r²SCAN+rVV10": 2.77, "PBEsol": 2.81, "RPBE": 2.4}, {"member": "6 in the cell, or 9.1 per nm²: H from atom 60, with 3 bonds to Cu", "r²SCAN": 2.64, "r²SCAN+rVV10": 2.68, "PBEsol": 2.73, "RPBE": 2.31}, {"member": "9 in the cell, or 13.7 per nm²: H from atom 64, with 3 bonds to Cu", "r²SCAN": 2.68, "r²SCAN+rVV10": 2.72, "PBEsol": 2.77, "RPBE": 2.34}, {"member": "12 in the cell, or 18.2 per nm²: H from atom 60, with 3 bonds to Cu", "r²SCAN": 2.41, "r²SCAN+rVV10": 2.46, "PBEsol": 2.54, "RPBE": 2.08}, {"member": "18 in the cell, or 27.3 per nm²: H from atom 73, with 3 bonds to Cu", "note": "Its own record lists doubts.", "r²SCAN": 2.51, "r²SCAN+rVV10": 2.55, "PBEsol": 2.61, "RPBE": 2.17}], "agreement": {"margin": 0.1, "all methods": {"on_each_member's_sign": {"agree": 7, "disagree": 0}, "on_each_pair's_order": {"agree": 10, "disagree": 0, "too_close_to_tell": 11}}, "r²SCAN+rVV10 against r²SCAN": {"on_each_member's_sign": {"agree": 7, "disagree": 0}, "on_each_pair's_order": {"agree": 10, "disagree": 0, "too_close_to_tell": 11}, "mean_difference": 0.04, "mean_absolute_difference_as_percent_of_the_mean_size": 1.5, "mean_absolute_difference_in_changes_between_members_as_percent_of_their_mean_size": 4.3}, "PBEsol against r²SCAN": {"on_each_member's_sign": {"agree": 7, "disagree": 0}, "on_each_pair's_order": {"agree": 10, "disagree": 0, "too_close_to_tell": 11}, "mean_difference": 0.0914, "mean_absolute_difference_as_percent_of_the_mean_size": 3.5, "mean_absolute_difference_in_changes_between_members_as_percent_of_their_mean_size": 16.7}, "RPBE against r²SCAN": {"on_each_member's_sign": {"agree": 7, "disagree": 0}, "on_each_pair's_order": {"agree": 10, "disagree": 0, "too_close_to_tell": 11}, "mean_difference": -0.334, "mean_absolute_difference_as_percent_of_the_mean_size": 12.8, "mean_absolute_difference_in_changes_between_members_as_percent_of_their_mean_size": 4.3}}}]}